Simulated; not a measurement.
{"formula": "BaLa2Pt9", "space_group": "R-3m", "property": "electric field gradients and quadrupole couplings", "method": {"name": "r²SCAN", "program": "dft", "known_error": "These runs use's own PAW data, which differ from the ground state's."}, "notes": ["The gradients are for atoms at rest. Vzz is the tensor's principal value of largest size. A coupling is the size of eQVzz/h, for the isotope's tabulated quadrupole moment Q (Stone, IAEA, INDC(NDS)-0833, 2021). A site's number counts its element's sites in the structure's order.", "Spin–orbit coupling is left out, which can move the gradients at and beside Pt. In our tests it moved some heavy elements' by next to nothing, and Bi's in Bi₂Se₃ by over half."], "caution": "Some of these results are doubtful; see the notes after them.", "values": {"sites": {"Ba": {"Vzz_1e21_V_per_m2": 17.8, "asymmetry": 0.0, "isotope": "137Ba", "quadrupole_coupling_size_MHz": 101, "highest_NQR_line_MHz": 50.7}, "La": {"Vzz_1e21_V_per_m2": 3.35, "asymmetry": 0.0, "isotope": "139La", "quadrupole_coupling_size_MHz": 16.7, "highest_NQR_line_MHz": 3.58}, "Pt1": {"Vzz_1e21_V_per_m2": -25.4, "asymmetry": 0.0, "Vzz_axis": "along c"}, "Pt2": {"Vzz_1e21_V_per_m2": -16.0, "asymmetry": 0.0, "Vzz_axis": "along c"}, "Pt3": {"Vzz_1e21_V_per_m2": -23.5, "asymmetry": 0.82, "Vzz_axis": "at 43° to its shortest bond (to Pt)"}}}, "structure": {"cell": {"a": 5.545, "c": 26.581}, "sites": [["Ba", "3a", 0, 0, 0], ["La", "6c", 0, 0, 0.1386], ["Pt", "3b", 0, 0, 0.5], ["Pt", "6c", 0, 0, 0.3318], ["Pt", "18h", 0.1649, 0.8351, 0.2488]], "relaxed_in": "r²SCAN", "starting_structure": "a calculated one from the Alexandria database"}, "ground_state": {"method": "r²SCAN", "program": "dft", "energy_above_hull_meV_per_atom": 25, "magnetic_order": "none"}, "notes_on_the_results": {"notes": ["By Löwdin's projections in the DFT code, Pt1's d orbitals hold 8.94 electrons, and dxy + dx²−y² − (dxz + dyz)/2 − dz² is +0.15, with z along the axis of Vzz; Pt2's d orbitals hold 9.07 electrons, and dxy + dx²−y² − (dxz + dyz)/2 − dz² is +0.20, with z along the axis of Vzz; Pt3's d orbitals hold 8.96 electrons, and dxy + dx²−y² − (dxz + dyz)/2 − dz² is +0.11, with z along the axis of Vzz. These counts move charge from anions to cations, so they compare only between sites with like neighbours, and to about 0.03 electron. A positive imbalance makes Vzz more positive, but uneven p orbitals, which aren't counted, often outweigh it.", "The gradient at Pt1, Pt2 and Pt3 is what is left of large parts that cancel.", "At Ba and La, a coarser mesh of k-points may change the gradient by up to a quarter, or by 0.04 × 10²¹ V/m² where it is small.", "We haven't compared a gradient at Pt1, Pt2 and Pt3 with measurement, so the known error doesn't cover it.", "Where the asymmetry is near 1, Vzz's sign and axis say little."]}, "run_times": {"this_property": ["r²SCAN single point with electric field gradients (12 atoms, 864 k-points): 58 s on 4 vCPUs (Intel Xeon).", "r²SCAN single point with electric field gradients on a coarser k-mesh as a check (12 atoms, 392 k-points): 54 s on 4 vCPUs (Intel Xeon).", "r²SCAN single point (12 atoms, 392 k-points): 42 s on 4 vCPUs (AMD EPYC).", "Together these used 10 vCPU-minutes."]}}